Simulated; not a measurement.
{"formula": "Hf2Mn5AlB2", "space_group": "P4/mbm", "property": "relaxed structure and formation energy", "method": {"name": "r²SCAN", "program": "dft", "known_error": "On magnetic metals in our tests, it missed measured formation enthalpies by 0.08 eV per atom and volumes by 2% on average. Its competing phases and elements may have used any of our builds. Put on one zero, their energies agreed within 0.13 meV per atom in nine of ten, but about one magnetic run in fifty ended in another state."}, "notes": ["A learned potential took the relaxation's first steps, and DFT finished it. No distortion of lower symmetry was looked for, except any that an order of spins or orbitals brings, so the crystal may be unstable against one.", "The values with spin–orbit coupling rest on a further run, with no atom moved and the spins started along c. All the others leave it out.", "The hull is built from a list of measured and predicted phases of these elements, in the same method. Most of those were relaxed by a learned potential and then loosely by DFT, which in a few left the potential's cell as it was.", "In our tests the cohesive energies of 22 transition metals missed by 0.4 eV per atom on average, and a compound carries its elements' errors in proportion.", "The states at the Fermi level are averaged over about 0.1 eV.", "A label such as Mn1 counts that element's sites, in the structure's order.", "Our list of phases has no other structure of this formula, so none was compared.", "r²SCAN can give a metal moments that are too large, or that the real one lacks, and can choose the wrong order."], "structure": {"cell": {"a": 8.859, "c": 3.187}, "sites": [["Hf", "4g", 0.172, 0.672, 0], ["Mn", "2c", 0, 0.5, 0.5], ["Mn", "8j", 0.0686, 0.2218, 0.5], ["Al", "2a", 0, 0, 0], ["B", "4g", 0.3816, 0.8816, 0]], "relaxed_in": "r²SCAN", "before_relaxation": {"source": "a calculated one from the Alexandria database", "space_group": "P4/mbm", "cell": {"a": 8.878, "c": 3.106}, "sites": [["Hf", "4g", 0.1758, 0.6758, 0], ["Mn", "2c", 0, 0.5, 0.5], ["Mn", "8j", 0.0679, 0.2224, 0.5], ["Al", "2a", 0, 0, 0], ["B", "4g", 0.3802, 0.8802, 0]]}}, "values": {"formation_energy_eV_per_atom": -0.373, "energy_above_hull_meV_per_atom": 80, "cohesive_energy_eV_per_atom": 4.86, "band_gap_eV": 0.0, "states_at_fermi_level_per_eV_per_atom": 0.49, "unenhanced_sommerfeld_coefficient_mJ_per_K2_per_mol_of_atoms": 1.15, "density_g_per_cm3": 9.03, "volume_Å3_per_atom": 12.5, "magnetic_order": "ferromagnetic", "kind_of_order_is_decided_in_this_method": true, "net_moment_μB_per_formula_unit": 9.24, "formation_energy_with_spin_orbit_eV_per_atom": -0.376, "band_gap_with_spin_orbit_eV": 0.0, "states_at_fermi_level_with_spin_orbit_per_eV_per_atom": 0.51, "dimensions_of_bonding": 3, "is_polar": false, "nearest_neighbours_Å": {"Mn–B": 2.18, "Mn–Al": 2.6, "Hf–B": 2.62}, "neighbours": {"Hf": "3 B (2 at 2.62 and 1 at 2.63 Å), 10 Mn (2 at 2.68, 4 at 2.82 and 4 at 2.83 Å), 2 Hf at 3.19 Å and 2 Al at 3.28 Å", "Mn1": "4 B at 2.18 Å, 4 Mn at 2.54 Å and 4 Hf at 2.68 Å", "Mn2": "2 B at 2.18 Å (94° apart), 4 Mn (1 at 2.54, 1 at 2.63 and 2 at 2.91 Å), 2 Al at 2.60 Å and 4 Hf (2 at 2.82 and 2 at 2.83 Å)", "Al": "8 Mn at 2.60 Å, 2 Al at 3.19 Å and 4 Hf at 3.28 Å", "B": "6 Mn at 2.18 Å and 3 Hf (2 at 2.62 and 1 at 2.63 Å)"}, "lowest_mixture_of_other_formulas": [{"formula": "Mn3Al", "space_group": "I4/mmm", "share_of_atoms": 0.4, "formation_energy_eV_per_atom": -0.186, "structure_is_from": "our own calculations"}, {"formula": "HfB2", "space_group": "P6/mmm", "share_of_atoms": 0.3, "formation_energy_eV_per_atom": -1.07, "structure_is_from": "the Materials Project"}, {"formula": "HfMn2", "space_group": "P6_3/mmc", "share_of_atoms": 0.3, "formation_energy_eV_per_atom": -0.192, "structure_is_from": "the Materials Project"}], "energy_above_that_mixture_meV_per_atom": 80}, "notes_on_the_results": {"notes": ["The formation energy is relative to hcp Hf, antiferromagnetic δ-Mn (lower in r²SCAN than its usual form), fcc Al and α-rhombohedral B."]}, "run_times": {"relaxation_and_ground_state": ["The learned potential PET-OMat, first guess at the structure, which DFT may not use (20 atoms): 9 s on 4 vCPUs (Intel Xeon).", "r²SCAN single point, 3 runs: from 23 s (20 atoms, 192 k-points, light settings) to 2.5 min (20 atoms, 40 k-points, spin-polarised) on 4 vCPUs (Intel Xeon), summing to 5.3 min.", "r²SCAN single point, 22 runs (spin-polarised): from 16 s (20 atoms, 144 k-points, light settings) to 3.2 min (40 atoms, 96 k-points, light settings) on 16 vCPUs (Intel Xeon), summing to 20 min.", "r²SCAN relaxation, 5 runs (spin-polarised): from 49 s (20 atoms, 126 k-points, 6 steps) to 99 s (40 atoms, 72 k-points, 6 steps) on 16 vCPUs (Intel Xeon), summing to 6.4 min.", "r²SCAN single point (20 atoms, 144 k-points, spin-polarised, light settings): 51 s on 16 vCPUs (Intel Xeon).", "r²SCAN single point with band energies (20 atoms, 400 k-points, bands at 118 k-points, spin-polarised): 1.9 min on 16 vCPUs (Intel Xeon).", "r²SCAN single point with density of states (20 atoms, 108 k-points, 864-point k-mesh for the density of states, spin-polarised): 47 s on 16 vCPUs (Intel Xeon).", "r²SCAN+SOC single point with density of states (20 atoms, 108 k-points, 864-point k-mesh for the density of states): 2.8 min on 16 vCPUs (Intel Xeon).", "Together these used 9.0 vCPU-hours."]}}